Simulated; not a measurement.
{"formula": "TlSmP2Se6", "space_group": "P2_1", "property": "large polarons", "method": {"name": "r²SCAN+rVV10, by Fröhlich's model and Feynman's solution of it, from the band masses, the Born charges and the vibrations at Γ, with the response to a field in r²SCAN", "program": "our DFT code", "known_error": "In our tests on six simple semiconductors and halides, the electrons' coupling lay within 20% of the value that follows from measurements in five (listed by Devreese, arXiv:cond-mat/0004497) and was half of it in CuCl (whose measured phonon we took from memory), and holes, edges of d or f bands and compounds of Pb, Bi or Po weren't tested; none of those tests used our PAW files with 4f in the core."}, "notes": ["Spin–orbit coupling is left out. Where an edge is made of the levels of Tl or Se, other than s levels, it can change that carrier's mass severalfold, and the other values change with the mass.", "With 4f held in the core, the band edges are those of the other electrons, and the real crystal may have a 4f level between them.", "Masses are in electron masses, at the polar phonons' energy from each band edge, and α is the Fröhlich coupling. The model leaves out short-range forces, which can trap a carrier whatever its α.", "Here k is in the reciprocal vectors of the cell that is given.", "The remaining notes are on the crystal's structure and ground state.", "Sm is calculated as trivalent, with its 4f electrons held in the core, so their moment and levels are left out. Its PAW file is pslibrary's, regenerated with an added f projector that was set by agreement with VASP.", "Sm's empty 4f level may really lie below the conduction band, and narrow the gap.", "The gap in r²SCAN+rVV10 is typically 20 to 30% too narrow, by our tests.", "The ground state's values with spin–orbit coupling are our DFT code's without it, plus the changes that VASP finds in r²SCAN, since our DFT code can't add it with our PAW files that hold 4f electrons in the core."], "caution": "Some of these results are doubtful; see the notes after them.", "values": {"electron_frohlich_coupling": null, "electron_polaron_binding_meV": null, "electron_polaron_mass_m_e": null, "hole_frohlich_coupling": null, "hole_polaron_binding_meV": null, "hole_polaron_mass_m_e": null, "mean_longitudinal_polar_phonon_meV": null}, "structure": {"cell": {"a": 6.797, "b": 7.61, "c": 10.147, "beta": 90.78}, "sites": [["Tl", "2a", 0.1865, 0, 0.4923], ["Sm", "2a", 0.2876, 0.7809, 0.9979], ["P", "2a", 0.1874, 0.2876, 0.8211], ["P", "2a", 0.3104, 0.5066, 0.6991], ["Se", "2a", 0.0889, 0.6926, 0.2617], ["Se", "2a", 0.0969, 0.7151, 0.7275], ["Se", "2a", 0.1347, 0.4085, 0.0168], ["Se", "2a", 0.3487, 0.411, 0.5035], ["Se", "2a", 0.4242, 0.0887, 0.8231], ["Se", "2a", 0.4275, 0.0887, 0.1805]], "relaxed_in": "r²SCAN+rVV10", "starting_structure": "a calculated one from the Materials Project"}, "ground_state": {"method": "r²SCAN+rVV10", "program": "our DFT code", "energy_above_hull_meV_per_atom": 0, "magnetic_order_without_4f_moments": "none"}, "notes_on_the_results": {"notes": ["A polar vibration is so soft that the coupling depends on small errors in the forces. The lowest polar one lies at 34 cm⁻¹, and its kinetic energy is 76% Tl and 20% Se. Adding (2.5 meV)² to the square of each vibration's energy changes the coupling by more than our limit of 8%.", "ε∞ is 7.46 and ε₀ is 12.4, and 1/ε∞ − 1/ε₀, as a mean over directions, is 0.0532. The longitudinal polar modes that screen most lie between 7 and 53 meV. One mean stands for them only roughly. Of all this, only ε∞ counts as a value.", "Electrons, at Γ: the conductivity mass is 1.3, and α uses ⟨√m⟩² = 1.3. Summed over the polar modes, α is 1.91, and with a mean phonon of 15 meV the length √(ħ/2mω) is 13.8 Å. The polaron is bound by 30.0 meV, and its mass is 1.9. None of these numbers for the electrons counts as a value, since they rest on that soft vibration.", "Holes, at the zone-boundary point k = (0.5, 0, −0.5): the conductivity mass is 1.0, and α uses ⟨√m⟩² = 1.2. Summed over the polar modes, α is 1.84, and with a mean phonon of 15 meV the length √(ħ/2mω) is 14.2 Å. The polaron is bound by 28.8 meV, and its mass is 1.6. With the band's anisotropy, the coupling is taken to add to the polaron's mass as α = 2.27 would in a round band. By direction and band, the masses run from about 0.53 to 3.5 or more, so one mass stands for them only roughly. Another valley at the zone-boundary point k = (0, 0, 0.5), 0.08 eV further from the gap, is left out. None of these numbers for the holes counts as a value, since they rest on that soft vibration."]}, "run_times": {"this_property": ["Our DFT code, r²SCAN+rVV10 finite-difference Γ-point phonons with their ground state (20 atoms, 36 k-points): 86 min on 16 vCPUs (Intel Xeon).", "Our DFT code, r²SCAN DFPT permittivity and Born charges with their ground state (20 atoms, 36 k-points, 4×4×4 k-mesh for the field's response in a reduced basis): 6.9 min on 16 vCPUs (Intel Xeon).", "Our DFT code, r²SCAN+rVV10 single point with band energies, 4 runs (20 atoms, 24 k-points): from 12 s (bands at 5 k-points) to 66 s (bands at 105 k-points) on 16 vCPUs (Intel Xeon), summing to 2.5 min.", "Together these used 26 vCPU-hours."]}}